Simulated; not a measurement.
{"formula": "C12H10CdN2O4", "space_group": "I4_122", "property": "dielectric response", "method": {"name": "r²SCAN perturbation theory for the field, and r²SCAN+rVV10 finite displacements for the vibrations, at 0 K", "program": "dft", "known_error": "In our tests against measurements, in r²SCAN, electronic permittivities of main-group and closed-shell compounds were typically 4% too high (65 crystals), but no tested crystal was molecular or hydrogen-bonded."}, "notes": ["Harmonic stretches of bonds to H lie several per cent above the real ones.", "The indices and the reflectance, at normal incidence, hold well below the gap and above the vibrations, and the polarisability is by Clausius and Mossotti's relation. A single permittivity is a mean over directions, and the single index and the reflectance follow from the mean electronic permittivity. The principal indices are listed lowest first, and the birefringence is their spread.", "Tensors have x along a and y in the plane of a and b, and a Born tensor is that of the atom at its site's listed position, with a row for each direction of the field. An element's sites are numbered in the structure's order.", "The listed frequencies are harmonic, at Γ and transverse, with each degenerate set given once. Stability away from Γ wasn't calculated.", "The remaining notes are on the crystal's structure and ground state.", "The gap in r²SCAN+rVV10 is typically 20 to 30% too narrow, by our tests."], "caution": "Some of these results are doubtful; see the notes after them.", "values": {"static_permittivity": null, "electronic_permittivity": 2.86, "ionic_permittivity": null, "refractive_index": 1.69, "principal_refractive_indices": [1.522, 1.771, 1.771], "birefringence": 0.249, "reflectance_below_the_gap": 0.066, "electronic_polarisability_Å3_per_formula_unit": 27.1, "static_permittivity_tensor": null, "electronic_permittivity_tensor": [[3.13, 0, 0], [0, 3.13, 0], [0, 0, 2.32]], "born_charges_e": [{"site": "N", "mean": -0.74, "tensor": [[-0.9, -0.45, 0.02], [-0.45, -0.9, -0.02], [0.03, -0.03, -0.42]]}, {"site": "H1", "mean": -0.06, "tensor": [[-0.34, 0, 0], [0, 0.03, -0.1], [0, -0.05, 0.13]]}, {"site": "H2", "mean": 0.12, "tensor": [[0.08, -0.03, 0.04], [-0.06, 0.13, 0.06], [0.02, 0.06, 0.14]]}, {"site": "H3", "mean": 0.2, "tensor": [[0.25, 0.08, -0.04], [0.04, 0.16, -0.01], [-0.04, -0.01, 0.19]]}, {"site": "Cd", "mean": 2.6, "tensor": [[2.7, 0.2, 0], [0.2, 2.7, 0], [0, 0, 2.4]]}, {"site": "C1", "mean": 0.33, "tensor": [[0.48, 0.2, 0.06], [0.2, 0.48, -0.06], [0.11, -0.11, 0.05]]}, {"site": "C2", "mean": 1.71, "tensor": [[1.44, 0, 0], [0, 2.25, 1.52], [0, 1.74, 1.43]]}, {"site": "C3", "mean": -0.29, "tensor": [[-0.22, -0.04, 0], [-0.33, -0.57, -0.1], [-0.06, -0.15, -0.1]]}, {"site": "C4", "mean": 0.23, "tensor": [[0.28, 0.14, 0.12], [-0.48, 0.39, 0.07], [-0.05, 0.13, 0.03]]}, {"site": "O", "mean": -1.52, "tensor": [[-1.89, 0.47, -0.92], [0.12, -1.21, 0.09], [-1.05, 0.41, -1.46]]}], "infrared_active_frequencies_cm-1": [36, 39, 51, 70, 76, 79, 93, 104, 132, 148, 149, 159, 165, 189, 191, 239, 244, 261, 273, 288, 385, 390, 529, 578, 644, 667, 683, 757, 775, 780, 850, 880, 912, 1001, 1013, 1020, 1028, 1061, 1064, 1065, 1111, 1134, 1136, 1245, 1299, 1317, 1365, 1379, 1384, 1418, 1421, 1446, 1473, 1519, 1564, 1591, 1604, 1606, 1638, 2927, 3134, 3134, 3138, 3176, 3178, 3178], "permittivity_that_each_adds": null, "other_optical_frequencies_cm-1": [72, 72, 86, 101, 111, 122, 144, 162, 169, 170, 175, 192, 232, 288, 359, 363, 386, 394, 398, 533, 667, 759, 776, 776, 787, 789, 863, 925, 934, 1006, 1014, 1018, 1032, 1032, 1064, 1107, 1108, 1137, 1269, 1272, 1319, 1330, 1330, 1375, 1379, 1385, 1426, 1471, 1547, 1547, 1594, 1646, 1646, 1662, 2927, 2927, 3136, 3137, 3139, 3178, 3180, 3180], "highest_polar_longitudinal_frequency_cm-1": 3178}, "structure": {"cell": {"a": 8.242, "c": 17.449}, "sites": [["N", "8d", 0.199, 0.199, 0], ["H", "8f", 0.0429, 0.25, 0.125], ["H", "16g", 0.0438, 0.133, 0.2964], ["H", "16g", 0.0927, 0.7521, 0.7049], ["Cd", "4a", 0, 0, 0], ["C", "8d", 0.437, 0.437, 0], ["C", "8f", 0.9086, 0.25, 0.125], ["C", "16g", 0.0277, 0.2203, 0.5246], ["C", "16g", 0.1511, 0.166, 0.725], ["O", "16g", 0.1415, 0.6612, 0.3367]], "relaxed_in": "r²SCAN+rVV10", "starting_structure": "a measured one from the Crystallography Open Database"}, "ground_state": {"method": "r²SCAN+rVV10", "program": "dft", "energy_above_hull_meV_per_atom": 193, "magnetic_order": "none"}, "notes_on_the_results": {"notes": ["The static permittivity is too unsure to count as a result. A polar vibration, at 36 cm⁻¹, is too near zero to tell whether the crystal would distort, since for such a vibration a real frequency under 60 cm⁻¹ can't be told from an imaginary one. As calculated, the static permittivity would be 5.62 in the plane of a and b and 4.80 along c, with a mean of 5.35. The polar vibrations' mean frequency, weighted by what each adds and taken over inverse squares, is only roughly 62 cm⁻¹.", "The lowest optical vibration's kinetic energy is 63% C and 16% H, and the highest one's 91% H.", "The stiffness against its softest strain is too small, or too uncertain, to tell whether the structure is mechanically stable."]}, "run_times": {"this_property": ["r²SCAN+rVV10 finite-difference Γ-point phonons with their ground state (58 atoms, 32 k-points): 16 min on 16 vCPUs (Intel Xeon).", "r²SCAN DFPT permittivity and Born charges with their ground state (58 atoms, 32 k-points, further k-points of its own for the field's response): 36 s on 16 vCPUs (Intel Xeon).", "Together these used 4.4 vCPU-hours."]}}